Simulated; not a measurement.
{"formula": "Sr2Pt5Si4", "space_group": "Fmmm", "property": "orbital make-up of the electronic states", "method": {"name": "r²SCAN, with Löwdin's projections of the states", "program": "our DFT code", "known_error": "In our tests on 61 crystals, our DFT code and VASP agreed within 0.05 eV on a centre and 1 point on a share nine times in ten, but another choice of orbitals often changes a share by 10 to 60% of itself, and typically moves a centre by 0.1 eV, or by 0.3 for an early metal's d and 0.7 for a metal's p."}, "notes": ["Our DFT code projects the states on free atoms' orbitals, made orthogonal by Löwdin's method, and our own script averages over energy, so counts and shares are approximate.", "A shell's centre is the mean energy of the middle 80% of its filled states, over all its element's atoms, and its marks are the means around their 10% and 90% points. Its count includes its share of the bonds, so a formally empty shell has one too.", "Energies are from the Fermi level, and states are counted down to −12 eV, or −17 for Si 3p. A shell may have gaps between its marks, so its centre is a mean and needn't be a level. Weight in a distant band can pull a mark far out, and the centre too.", "Densities of states are of both spins, and are converged to about 5%, except beside narrow peaks and in dips. Those at the Fermi level are averaged over about 0.1 eV, so beside a steep edge they take in its tail.", "The rest of the states lies in shells that aren't named, such as most elements' outer s, or in no orbital, as between the atoms. Most metals' empty p shells aren't projected on, so their neighbours' counts and shares take in part of that weight.", "The empty d shell of Sr is projected on for the shares, and not for the counts.", "The d shell of Sr is wide enough to take in part of the neighbours' states, so its weight at the Fermi level can be too high.", "These states are calculated without spin–orbit coupling, which would split Pt 5d."], "values": {"filled_shells": {"Pt 5d": {"electrons_per_atom": 9.0, "centre_eV": -4.34, "lower_mark_eV": -6.8, "upper_mark_eV": -2.3}, "Si 3p": {"electrons_per_atom": 3.0, "centre_eV": -4.28, "lower_mark_eV": -7.4, "upper_mark_eV": -0.7}}, "states_at_the_fermi_level_per_eV_per_atom": 0.44, "mean_states_per_eV_per_atom_in_ranges_from_the_fermi_level": {"−1.5 to 0 eV": 0.36, "−0.3 to 0 eV": 0.44, "0 to 0.3 eV": 0.38, "0 to 1.5 eV": 0.4}, "shares_at_the_fermi_level_percent": {"Si 3p": 36, "Pt 5d": 33, "Sr 4d": 16, "the rest": 14}, "states_at_the_fermi_level_per_eV_per_atom_of_its_element": {"Sr 4d": 0.4, "Pt 5d": 0.32, "Si 3p": 0.44}}, "structure": {"cell": {"a": 5.552, "b": 10.367, "c": 14.502}, "sites": [["Sr", "8i", 0, 0, 0.3649], ["Pt", "4a", 0, 0, 0], ["Pt", "8e", 0.25, 0.25, 0], ["Pt", "8f", 0.25, 0.25, 0.25], ["Si", "16m", 0, 0.1637, 0.1256]], "relaxed_in": "r²SCAN", "starting_structure": "a calculated one from the Alexandria database"}, "ground_state": {"method": "r²SCAN", "program": "our DFT code", "energy_above_hull_meV_per_atom": 99, "magnetic_order": "none"}, "notes_on_the_results": {"notes": ["Within 1.5 eV of the Fermi level the density of states, per eV and atom and averaged over about 0.1 eV, is highest (0.60) at +0.60 eV. Within 1.5 eV of the Fermi level it is lowest (0.19) at the lower end of that range."]}, "run_times": {"this_property": ["Our DFT code, r²SCAN single point with density of states, 2 runs (11 atoms, 8×8×8 k-mesh, 14×14×14 k-mesh for the density of states): 39 to 45 s each on 16 vCPUs (AMD EPYC).", "Of these, the runs added for the analysis of the shells (methods run: r²SCAN) used 10 vCPU-minutes.", "Of these, the runs added for the analysis of the Fermi level (methods run: r²SCAN) used 12 vCPU-minutes.", "A calculation may also rest on runs that weren't added for it."]}}